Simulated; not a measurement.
{"formula": "SrIr3Si2", "space_group": "Imma", "property": "orbital make-up of the electronic states", "method": {"name": "r²SCAN, with Löwdin's projections of the states", "program": "our DFT code", "known_error": "In our tests on 61 crystals, our DFT code and VASP agreed within 0.05 eV on a centre and 1 point on a share nine times in ten, but another choice of orbitals often changes a share by 10 to 60% of itself, and typically moves a centre by 0.1 eV, or by 0.3 for an early metal's d and 0.7 for a metal's p."}, "notes": ["Our DFT code projects the states on free atoms' orbitals, made orthogonal by Löwdin's method, and our own script averages over energy, so counts and shares are approximate.", "A shell's centre is the mean energy of the middle 80% of its filled states, over all its element's atoms, and its marks are the means around their 10% and 90% points. Its count includes its share of the bonds, so a formally empty shell has one too.", "Energies are from the Fermi level, and states are counted down to −12 eV, or −17 for Si 3p. A shell may have gaps between its marks, so its centre is a mean and needn't be a level. Weight in a distant band can pull a mark far out, and the centre too.", "Densities of states are of both spins, and are converged to about 5%, except beside narrow peaks and in dips. Those at the Fermi level are averaged over about 0.1 eV, so beside a steep edge they take in its tail.", "The rest of the states lies in shells that aren't named, such as most elements' outer s, or in no orbital, as between the atoms. Most metals' empty p shells aren't projected on, so their neighbours' counts and shares take in part of that weight.", "The empty d shell of Sr is projected on for the shares, and not for the counts.", "The d shell of Sr is wide enough to take in part of the neighbours' states, so its weight at the Fermi level can be too high.", "These states are calculated without spin–orbit coupling, which would split Ir 5d."], "structure": {"cell": {"a": 7.093, "b": 9.892, "c": 5.685}, "sites": [["Sr", "4e", 0, 0.25, 0.7311], ["Ir", "4c", 0.25, 0.25, 0.25], ["Ir", "8f", 0.28, 0, 0], ["Si", "8h", 0, 0.0786, 0.204]], "relaxed_in": "r²SCAN", "starting_structure": "a calculated one, made by putting other elements into a structure from the Materials Project or the Crystallography Open Database and relaxing it with the learned potential PET-OMat"}, "values": {"filled_shells": {"Ir 5d": {"electrons_per_atom": 8.2, "centre_eV": -2.93, "lower_mark_eV": -5.9, "upper_mark_eV": -0.9}, "Si 3p": {"electrons_per_atom": 2.8, "centre_eV": -4.49, "lower_mark_eV": -7.4, "upper_mark_eV": -1.1}}, "states_at_the_fermi_level_per_eV_per_atom": 0.29, "mean_states_per_eV_per_atom_in_ranges_from_the_fermi_level": {"−1.5 to 0 eV": 0.8, "−0.3 to 0 eV": 0.37, "0 to 0.3 eV": 0.32, "0 to 1.5 eV": 0.22}, "shares_at_the_fermi_level_percent": {"Ir 5d": 56, "Si 3p": 21, "Sr 4d": 9, "the rest": 15}, "states_at_the_fermi_level_per_eV_per_atom_of_its_element": {"Sr 4d": 0.15, "Ir 5d": 0.32, "Si 3p": 0.18}}, "ground_state": {"method": "r²SCAN", "program": "our DFT code", "energy_above_hull_meV_per_atom": 0, "magnetic_order": "none"}, "notes_on_the_results": {"notes": ["Within 1.5 eV of the Fermi level the density of states, per eV and atom and averaged over about 0.1 eV, is highest (1.26) at −1.20 eV. Within 1.5 eV of the Fermi level it is lowest (0.14) at +0.70 eV."]}, "run_times": {"this_property": ["Our DFT code, r²SCAN single point with density of states, 2 runs (12 atoms, 8×8×8 k-mesh, 15×15×15 k-mesh for the density of states): 44 to 90 s each on 16 vCPUs (AMD EPYC).", "Of these, the runs added for the analysis of the shells (methods run: r²SCAN) used 12 vCPU-minutes.", "Of these, the runs added for the analysis of the Fermi level (methods run: r²SCAN) used 24 vCPU-minutes.", "A calculation may also rest on runs that weren't added for it."]}}